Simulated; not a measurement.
{"formula": "CeInOS2", "space_group": "P4/nmm", "property": "a calculation that gave no result", "of": {"calculation": "magnetocrystalline anisotropy", "settings": {"functional": "r2SCAN", "self-consistent": false}}, "method": {"name": "magnetocrystalline anisotropy, for the crystal as relaxed in r²SCAN", "program": "dft"}, "notes": ["The remaining notes are on the crystal's structure and ground state.", "r²SCAN leaves the 4f electron of trivalent Ce at the Fermi level, which can make an insulator a metal. A partly filled 4f shell has several states in r²SCAN, and a calculation can end in one that is up to 0.1 eV per atom above the lowest.", "r²SCAN can give a metal moments that are too large, or that the real one lacks, and can choose the wrong order."], "caution": "The crystal's structure or ground state is in some doubt; see the notes after the results.", "structure": {"origin_choice": 2, "cell": {"a": 3.913, "c": 13.024}, "sites": [["Ce", "2c", 0.25, 0.25, 0.0978], ["In", "2c", 0.25, 0.25, 0.6086], ["O", "2a", 0.75, 0.25, 0], ["S", "2c", 0.25, 0.25, 0.4045], ["S", "2c", 0.25, 0.25, 0.7982]], "relaxed_in": "r²SCAN", "starting_structure": "a calculated one from the Alexandria database"}, "ground_state": {"method": "r²SCAN", "program": "dft", "energy_above_hull_meV_per_atom": 1, "magnetic_order": "ferromagnetic", "kind_of_order_is_decided_in_this_method": false}, "notes_on_the_results": {"notes": ["The anisotropy is not settled, since the spins' response to spin–orbit coupling could not be solved.", "The remaining notes are on the crystal's structure and ground state.", "The magnetic order is undecided, since the lowest states are too close to rank with confidence.", "A distortion to a lower symmetry shifts atoms by up to 0.02 Å, which is averaged out in the structure that is given."]}, "run_times": {"this_calculation": ["r²SCAN single point with force-theorem magnetic anisotropy, stopped by an error (20 atoms, 120 k-points, spin-polarised): 38 min on 16 vCPUs (Intel Xeon)."]}}